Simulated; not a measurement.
{"material": "amorphous Ge₃₄Te₄₂Se₂₄", "family": "selector and phase-change alloys", "design": {"base": "Te", "second": "Ge", "second_percent": 34, "third": "Se", "third_percent": 24, "fourth": null, "fourth_percent": 0}, "nominal_atomic_percent": {"Ge": 34.0, "Se": 24.0, "Te": 42.0}, "method": "One cell of this glass, which learned potentials quenched from the melt and DFT then relaxed. One cell's values scatter about the glass's. The melts were cooled under a load, which was chosen to bring six trial glasses near their measured densities. So fast a quench leaves more disorder than a real glass has, and the composition may really crystallise or unmix. VASP then calculated the cells in r²SCAN+rVV10 at one k-point, without spin. A cell counts as relaxed if no force is over 0.15 eV/Å. A learned potential proposes how the ions follow a strain or a field, and directions in which it slides are pinned. That can leave one cell's modulus a fifth too high. The moduli are Voigt's averages, an upper bound. Neighbours are counted within 0.4 Å of the sum of their covalent radii but not across four-membered rings, and their means are over the atoms. The mean bond length averages each kind of bond's median. The formation energy is from the elements' crystals and molecules, whose runs had their own cutoff and k-meshes, with no correction. The electrons' responses are plain r²SCAN's. The spectrum is of independent electrons on a finer mesh, with the empty bands raised by HSE06's shift. Tauc's line is fitted where α is 100,000 to 400,000 per cm. The index is at 1550 nm, from that spectrum alone. The index leaves out the defects' absorption, below the Tauc gap or under 0.25 eV in r²SCAN. A nearly gapless cell's index can be a fifth from the others'.", "check_against_measurements": {"summary": "Against measurements on chalcogenide films and glasses, this method's mean error, and its root-mean-square error in a change, were: density 3% low and 4% (32 cases, and 1 with no value); Young's modulus 14% low and 20% (32 cases); index 7% high and 11% (18 cases); dielectric constant κ 4% high and 24% (8 cases, and 2 with no value); Tauc gap 22% low and 29% (27 cases). Over amorphous materials of all sorts, they were 1% high and 2% for 50 bond lengths, and 1% high and 13% for 53 coordination numbers. Between like materials the Tauc gap did no better than predicting no change. There were too few cases to judge dielectric constant κ. No formation energy or thermal conductivity was compared.", "properties": {"density": {"bar": "met", "least_change_taken_as_resolved": "10%"}, "Young's modulus": {"bar": "missed, with an error in a change of 20%, against a bar of 13% and 44% for predicting no change", "least_change_taken_as_resolved": "22%"}, "refractive index": {"bar": "missed, with an error in a change of 11%, against a bar of 3.5% and 22% for predicting no change", "least_change_taken_as_resolved": "13%"}, "mean bond length": {"bar": "missed, with an error in a change of 2.7% among films, against a bar of 2% and 22% for predicting no change", "least_change_taken_as_resolved": "4%"}, "mean coordination number": {"bar": "missed, with an error in a change of 13% (15% among films), against a bar of 10% and 69% for predicting no change", "least_change_taken_as_resolved": "17%"}}, "failed": {"Tauc gap, between like materials": "an error in a change of 29%, against a bar of 9% and 24% for predicting no change"}}, "atoms_in_the_cell": {"Ge": 34, "Se": 24, "Te": 42}, "density_g_per_cm3": 4.99, "youngs_modulus_gpa": 21.946, "mean_coordination": 2.7, "mean_bond_length_angstrom": 2.554, "formation_energy_ev_per_atom": -0.038, "bulk_modulus_gpa": 15.4, "shear_modulus_gpa": 8.692, "failures": [], "structure_from_the_learned_potential": {"cubic_cell_side_angstrom": 14.704, "positions_angstrom": {"Ge": [[5.076, 1.422, 14.047], [13.46, 13.754, 10.671], [9.43, 3.506, 2.223], [11.803, 11.014, 12.062], [8.072, 0.181, 5.305], [0.909, 3.756, 2.511], [10.018, 8.126, 2.776], [10.216, 2.298, 7.549], [12.876, 10.0, 0.908], [0.879, 5.096, 10.557], [4.436, 0.817, 7.193], [1.056, 11.595, 12.993], [0.269, 5.265, 14.01], [0.306, 9.588, 3.909], [8.06, 10.411, 5.534], [6.977, 9.893, 1.734], [12.476, 3.647, 4.547], [8.945, 1.356, 14.202], [6.202, 12.335, 7.998], [14.314, 11.962, 3.911], [2.752, 8.015, 5.387], [10.353, 1.186, 2.663], [9.173, 13.603, 7.14], [7.335, 8.004, 5.459], [5.511, 7.183, 6.969], [8.319, 5.035, 7.887], [12.332, 6.475, 11.807], [5.776, 12.572, 12.935], [6.685, 6.097, 1.866], [4.43, 11.638, 0.184], [8.37, 12.847, 12.812], [0.388, 11.739, 7.413], [2.922, 3.406, 8.362], [14.276, 1.992, 8.976]], "Se": [[7.659, 13.964, 8.917], [14.106, 13.333, 12.934], [1.022, 5.898, 1.44], [6.359, 12.068, 5.597], [4.122, 9.125, 7.021], [11.349, 4.843, 2.776], [1.567, 6.425, 12.384], [9.062, 3.214, 9.407], [12.175, 12.013, 9.746], [13.216, 4.78, 10.425], [11.0, 0.55, 0.445], [8.961, 10.462, 3.282], [9.832, 11.289, 6.91], [5.98, 8.012, 3.347], [13.2, 12.27, 5.947], [9.043, 14.019, 3.301], [11.12, 0.112, 7.77], [9.163, 3.718, 14.535], [2.264, 12.609, 0.102], [8.926, 0.396, 12.026], [0.034, 4.4, 4.643], [12.722, 6.126, 14.101], [8.634, 6.965, 0.935], [8.854, 2.432, 5.605]], "Te": [[7.133, 4.054, 3.377], [0.01, 9.337, 13.874], [9.583, 6.882, 5.217], [9.768, 6.292, 11.761], [3.932, 5.628, 5.513], [3.146, 0.849, 1.044], [13.109, 8.789, 10.799], [7.631, 9.368, 12.72], [2.14, 1.835, 6.461], [0.638, 14.175, 8.962], [5.444, 2.84, 8.527], [3.941, 13.346, 8.694], [2.146, 10.928, 10.785], [1.523, 13.64, 3.636], [12.505, 1.08, 4.113], [4.304, 9.138, 14.324], [10.52, 9.535, 14.567], [0.638, 2.747, 13.689], [6.174, 6.191, 9.298], [9.209, 10.985, 11.056], [10.073, 12.338, 0.127], [4.646, 5.658, 0.189], [5.053, 10.195, 11.606], [5.516, 0.601, 4.836], [1.791, 2.611, 10.628], [13.017, 8.308, 2.852], [2.537, 12.337, 5.825], [2.022, 5.834, 8.34], [5.438, 3.829, 13.046], [4.665, 0.002, 11.875], [14.047, 2.042, 1.332], [5.408, 11.994, 2.507], [11.967, 8.087, 8.337], [6.942, 0.394, 0.846], [2.646, 9.0, 2.99], [11.927, 4.188, 7.035], [0.308, 8.456, 6.249], [6.464, 10.019, 8.984], [3.367, 2.877, 2.87], [9.379, 7.359, 9.2], [12.942, 12.456, 1.756], [12.514, 1.416, 10.948]]}}, "structure_relaxed_by_dft": {"cubic_cell_side_angstrom": 14.791, "positions_angstrom": {"Ge": [[5.016, 1.486, 14.058], [13.635, 13.851, 10.784], [9.469, 3.443, 2.22], [11.818, 11.182, 12.16], [8.108, 0.208, 5.394], [0.835, 3.711, 2.577], [10.075, 7.981, 2.744], [10.256, 2.312, 7.653], [12.813, 10.039, 0.937], [1.009, 5.193, 10.719], [4.487, 0.753, 7.347], [1.055, 11.676, 13.164], [0.277, 5.345, 14.189], [0.298, 9.762, 3.85], [8.122, 10.454, 5.446], [7.093, 9.742, 1.64], [12.493, 3.614, 4.607], [8.978, 1.311, 14.241], [6.285, 12.284, 7.911], [14.368, 12.125, 3.882], [2.783, 8.168, 5.376], [10.32, 1.13, 2.68], [9.265, 13.676, 7.142], [7.356, 8.052, 5.451], [5.545, 7.241, 6.955], [8.536, 5.164, 7.979], [12.486, 6.543, 11.957], [5.834, 12.739, 12.899], [6.67, 6.063, 1.931], [4.571, 11.68, 0.026], [8.415, 12.94, 12.802], [0.495, 11.922, 7.38], [3.039, 3.441, 8.512], [14.5, 2.053, 9.146]], "Se": [[7.686, 13.949, 8.894], [14.271, 13.47, 13.068], [0.954, 5.914, 1.589], [6.458, 12.157, 5.485], [4.213, 9.23, 6.998], [11.381, 4.8, 2.821], [1.618, 6.521, 12.586], [9.161, 3.303, 9.512], [12.228, 12.187, 9.864], [13.428, 4.906, 10.524], [10.978, 0.432, 0.468], [9.041, 10.351, 3.183], [9.956, 11.393, 6.734], [5.977, 7.997, 3.358], [13.316, 12.307, 5.988], [8.966, 14.105, 3.346], [11.124, 0.127, 8.024], [9.267, 3.663, 14.606], [2.343, 12.51, 0.219], [9.045, 0.391, 12.043], [14.772, 4.292, 4.749], [12.822, 6.215, 14.264], [8.618, 6.877, 0.931], [8.857, 2.464, 5.73]], "Te": [[7.112, 3.899, 3.268], [14.747, 9.416, 14.044], [9.496, 6.74, 5.112], [9.917, 6.367, 11.899], [3.845, 5.726, 5.539], [3.168, 0.773, 1.04], [13.237, 8.909, 11.019], [7.578, 9.475, 12.711], [2.159, 1.794, 6.694], [0.721, 14.323, 9.072], [5.571, 2.837, 8.559], [3.999, 13.215, 8.678], [2.087, 10.993, 10.945], [1.261, 14.043, 3.642], [12.467, 1.057, 4.15], [4.421, 9.199, 14.078], [10.475, 9.584, 14.622], [0.594, 2.827, 13.823], [6.24, 6.187, 9.251], [9.246, 11.064, 11.057], [10.003, 12.401, 0.101], [4.514, 5.626, 0.438], [5.107, 10.377, 11.474], [5.528, 0.522, 4.952], [1.94, 2.716, 10.83], [13.02, 8.448, 2.971], [2.529, 12.741, 5.731], [2.113, 5.885, 8.44], [5.429, 3.984, 13.252], [4.659, 0.063, 11.848], [13.994, 2.121, 1.328], [5.598, 11.904, 2.359], [12.135, 8.159, 8.529], [6.908, 0.321, 0.675], [2.68, 9.212, 2.99], [11.984, 4.186, 7.098], [0.347, 8.68, 6.227], [6.764, 9.956, 8.788], [3.212, 2.672, 3.023], [9.544, 7.499, 9.361], [12.908, 12.51, 1.744], [12.66, 1.419, 11.031]]}}, "run_times": ["melt and quench on a learned NEP in LAMMPS, and an anneal on PET-MAD-S 1.6, 6 runs (100 atoms): 987 to 1,031 s each on 4 vCPUs (AMD EPYC).", "r²SCAN+rVV10 relaxation in VASP, 6 runs (100 atoms): 349 to 2,141 s each on 16 vCPUs (AMD EPYC, Intel Xeon).", "r²SCAN response to a field in VASP, 4 runs (100 atoms): 1,348 to 3,605 s each on 16 vCPUs (AMD EPYC, Intel Xeon).", "r²SCAN+rVV10 force constants in VASP, 4 runs (100 atoms): 563 to 855 s each on 16 vCPUs (AMD EPYC, Intel Xeon).", "r²SCAN+rVV10 elastic constants in VASP, 6 runs (100 atoms): 891 to 2,191 s each on 16 vCPUs (AMD EPYC, Intel Xeon).", "HSE06 levels in VASP, 4 runs (100 atoms): 228 to 300 s each on 16 vCPUs (AMD EPYC).", "r²SCAN optical spectrum in VASP, 4 runs (100 atoms): 337 to 842 s each on 16 vCPUs (AMD EPYC, Intel Xeon)."]}